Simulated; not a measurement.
{"formula": "BiCdO2Br", "space_group": "P2_1/m", "property": "effective masses", "method": {"name": "r²SCAN+rVV10 without spin–orbit coupling or phonons, as the bare bands' conductivity masses, averaged over each edge's carriers at 300 K", "program": "The DFT code and BoltzTraP2 26.3.1", "known_error": "In our tests against HSE06 with spin–orbit coupling, r²SCAN's mean masses were 8% off for the electrons of 12 semiconductors and 13% off for the holes of nine, which were mostly too light."}, "notes": ["A carrier's mass is the harmonic mean over directions.", "The distance to the next band is the least at one k-point, among the states within 0.1 eV of the edge.", "Spin–orbit coupling on its heavy atoms can change the masses markedly.", "Coordinates of k are in the reciprocal axes of the conventional cell.", "The remaining notes are on the crystal's structure and ground state.", "Without spin–orbit coupling, a wide gap in r²SCAN+rVV10 of an oxide of Bi is typically within about 10% of the measured edge of absorption.", "With spin–orbit coupling a gap in r²SCAN+rVV10 is usually too narrow, so it needn't be nearer the real one than the gap without."], "caution": "Some of these results are doubtful; see the notes after them.", "structure": {"cell": {"a": 6.345, "b": 4.146, "c": 7.653, "beta": 101.57}, "sites": [["Bi", "2e", 0.1817, 0.25, 0.4047], ["Cd", "2e", 0.153, 0.25, 0.9067], ["O", "2e", 0.9609, 0.25, 0.5948], ["O", "2e", 0.9876, 0.25, 0.1448], ["Br", "2e", 0.5383, 0.25, 0.8089]], "relaxed_in": "r²SCAN+rVV10", "starting_structure": "a calculated one from the Open Quantum Materials Database"}, "values": {"electron_mass_mₑ": 0.54, "electron_masses_by_direction_mₑ": {"along a": 0.39, "normal to the ab plane": 0.54, "along b": 0.9}, "electron_density_of_states_mass_mₑ": 0.55, "effective_density_of_conduction_states_at_300_K_per_cm3": 1e+19, "conduction_bottom_at": "zone-boundary point k = (0, 0, 0.5)", "distance_to_the_next_conduction_band_eV": 0.98, "hole_mass_mₑ": 1.8, "hole_masses_by_direction_mₑ": {"along b": 1.4, "at 2° from [10−1]": 1.4, "at 12° from [101]": 4.2}, "hole_density_of_states_mass_mₑ": 3.0, "effective_density_of_valence_states_at_300_K_per_cm3": 1.3e+20, "valence_top_at": "near k = (0.36, 0, 0.33)", "distance_to_the_next_valence_band_eV": 0.42}, "ground_state": {"method": "r²SCAN+rVV10", "program": "dft", "energy_above_hull_meV_per_atom": 0, "magnetic_order": "none"}, "notes_on_the_results": {"notes": ["HSE06 puts the valence top at zone-boundary point k = (0.5, 0, −0.5), so the holes' masses may differ from these.", "The remaining notes are on the crystal's structure and ground state.", "An estimate puts this formula's other structure higher. It rests on a stored DFT result in the DFT code's r²SCAN, shifted by a fit to the scale of the DFT code's r²SCAN+rVV10. Only the shift depends on a structure that a learned potential relaxed."]}, "run_times": {"this_property": ["r²SCAN+rVV10 single point with band energies, 5 runs (10 atoms, 48 k-points): from 7 s (bands at 84 k-points) to 13 s (bands at 320 k-points) on 16 vCPUs (AMD EPYC), summing to 47 s.", "r²SCAN+rVV10 single point with band energies (10 atoms, 48 k-points, bands at 1 k-point): 10 s on 4 vCPUs (AMD EPYC).", "BoltzTraP2, band interpolation and Boltzmann transport (10 atoms, 3 bands, 581 irreducible k-points): 8 s on 4 vCPUs (AMD EPYC).", "Together these used 14 vCPU-minutes."]}}